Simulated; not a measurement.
{"formula": "CeSeCl", "space_group": "P2_1/c", "property": "orbital make-up of the electronic states", "method": {"name": "r²SCAN+rVV10, with Löwdin's projections of the states", "program": "our DFT code", "known_error": "In our tests on 61 crystals, our DFT code and VASP agreed within 0.05 eV on a centre and 1 point on a share nine times in ten, but another choice of orbitals often changes a share by 10 to 60% of itself, and typically moves a centre by 0.1 eV, or by 0.3 for an early metal's d and 0.7 for a metal's p."}, "notes": ["Our DFT code projects the states on free atoms' orbitals, made orthogonal by Löwdin's method, and our own script averages over energy, so counts and shares are approximate.", "A shell's centre is the mean energy of the middle 80% of its filled states, over all its element's atoms, and its marks are the means around their 10% and 90% points. Its count includes its share of the bonds, so a formally empty shell has one too.", "Energies are from the valence-band top, and states are counted down to −12 eV, or −17 for Ce 5d, Se 4p and Cl 3p. A shell may have gaps between its marks, so its centre is a mean and needn't be a level. Weight in a distant band can pull a mark far out, and the centre too.", "The shares of the highest filled and the lowest empty state are means over any states that are degenerate with them. Those within 0.3 eV can differ, since a flatter band nearby can outweigh that state.", "The rest of the states lies in shells that aren't named, such as most elements' outer s, or in no orbital, as between the atoms. Most metals' empty p shells aren't projected on, so their neighbours' counts and shares take in part of that weight.", "The d shell of Ce is wide enough to take in part of the neighbours' states, so its weight in the filled states can be too high.", "These states are calculated without spin–orbit coupling, which would split Ce 4f and Se 4p.", "The remaining notes are on the crystal's structure and ground state.", "r²SCAN leaves the 4f electron of trivalent Ce at the Fermi level, which can make an insulator a metal. A partly filled 4f shell has several states in r²SCAN, and a calculation can end in one that is up to 0.1 eV per atom above the lowest.", "r²SCAN+rVV10 can choose the wrong magnetic order, or give one to a crystal that really has none."], "caution": "The crystal's structure or ground state is in some doubt; see the notes after the results.", "values": {"filled_shells": {"Ce 5d": {"electrons_per_atom": 1.7, "centre_eV": null, "lower_mark_eV": null, "upper_mark_eV": -1.9}, "Ce 4f": {"electrons_per_atom": 1.2, "centre_eV": -0.27, "lower_mark_eV": -2.3, "upper_mark_eV": 0.0}, "Se 4p": {"electrons_per_atom": 4.6, "centre_eV": -2.47, "lower_mark_eV": -3.7, "upper_mark_eV": -1.5}, "Cl 3p": {"electrons_per_atom": 5.4, "centre_eV": -4.49, "lower_mark_eV": -5.2, "upper_mark_eV": -3.3}}, "shares_within_0.3_eV_of_the_valence_band_top_percent": {"Ce 4f": 97, "Se 4p": 2, "Ce 5d": 1}, "shares_within_0.3_eV_of_the_conduction_band_bottom_percent": {"Ce 4f": 95, "Ce 5d": 2, "Se 4p": 1, "Cl 3p": 1, "the rest": 1}, "shares_of_the_highest_filled_state_percent": {"Ce 4f": 96, "Se 4p": 3, "Ce 5d": 1}, "shares_of_the_lowest_empty_state_percent": {"Ce 4f": 92, "Ce 5d": 6, "the rest": 1}, "other_spins_edge_below_the_valence_band_top_eV": 1.08, "other_spins_edge_above_the_conduction_band_bottom_eV": 0.7, "top_and_bottom_have_opposite_spins": false}, "structure": {"cell": {"a": 7.021, "b": 7.069, "c": 7.304, "beta": 101.97}, "sites": [["Ce", "4e", 0.1998, 0.0488, 0.2947], ["Se", "4e", 0.0699, 0.7462, 0.5143], ["Cl", "4e", 0.4466, 0.186, 0.643]], "relaxed_in": "r²SCAN+rVV10", "starting_structure": "a calculated one, made by putting other elements into a structure from the Materials Project or the Crystallography Open Database and relaxing it with the learned potential PET-OMat"}, "ground_state": {"method": "r²SCAN+rVV10", "program": "our DFT code", "energy_above_hull_meV_per_atom": 50, "magnetic_order": "ferromagnetic", "kind_of_order_is_decided_in_this_method": false}, "notes_on_the_results": {"notes": ["Part of Ce 5d lies far down, among the s bands, which pull its lower mark down to −12.3 eV, and can pull its centre too, which comes out at −4.26 eV, so neither is given as a value.", "The remaining notes are on the crystal's structure and ground state.", "The crystal lies 50 meV per atom above another structure of this formula, one built by analogy with a form of LaSeCl, in space group Pnma.", "The magnetic order is undecided, since the lowest states are too close to rank with confidence.", "Beside the open 4f shell of trivalent Ce, the gap in r²SCAN+rVV10 usually opens at the 4f levels, and one of this size was typically a third of HSE06's in our tests."]}, "run_times": {"this_property": ["Our DFT code, r²SCAN+rVV10 single point with density of states (12 atoms, 80 k-points, 8×8×8 k-mesh for the density of states, spin-polarised): 2.0 min on 16 vCPUs (AMD EPYC)."]}}